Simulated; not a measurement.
{"formula": "V2Mn4Ga3", "space_group": "P-3m1", "property": "plasma frequency and Fermi velocity", "method": {"name": "r²SCAN", "program": "The DFT code and BoltzTraP2 26.3.1", "known_error": "In our tests on 28 metals, its plasma frequencies missed the measured ones by 13% in the median and were mostly too high, most of all in the magnets Fe and FeSn, at 1.7 and 2.6 times the measured."}, "notes": ["BoltzTraP2 interpolated the bands from 680 irreducible k-points. The sums over the Fermi surface are at 300 K, without spin–orbit coupling. The plasma frequency is Drude's, unscreened. All electrons are taken to have one mean free path λ, which isn't calculated. Correlations that make electrons heavier are left out.", "These are the figures of the magnetic order that is given, and can change much with that order.", "The remaining notes are on the crystal's structure and ground state.", "r²SCAN can give a metal moments that are too large, or that the real one lacks, and can choose the wrong order.", "r²SCAN's large moments on Mn made several metals' volumes over 5% too large in our tests."], "values": {"plasma_frequency_eV": 1.83, "rms_fermi_velocity_1e5_m_per_s": 2.01, "resistivity_times_mean_free_path_1e-16_ohm_m2": 32.5, "lowest_plasma_frequency_eV": 1.03, "highest_plasma_frequency_eV": 2.13, "resistivity_times_mean_free_path_along_best_axis_1e-16_ohm_m2": 24.8, "resistivity_times_mean_free_path_along_worst_axis_1e-16_ohm_m2": 87.9}, "structure": {"cell": {"a": 4.294, "c": 7.932}, "sites": [["V", "2d", "1/3", "2/3", 0.2207], ["Mn", "2c", 0, 0, 0.3292], ["Mn", "2d", "1/3", "2/3", 0.8941], ["Ga", "1a", 0, 0, 0], ["Ga", "2d", "1/3", "2/3", 0.5736]], "relaxed_in": "r²SCAN", "starting_structure": "a calculated one from the Alexandria database"}, "ground_state": {"method": "r²SCAN", "program": "dft", "energy_above_hull_meV_per_atom": 43, "magnetic_order": "antiferromagnetic"}, "notes_on_the_results": {"notes": ["The plasma frequency is 2.13 eV in the ab plane and 1.03 along c, with a root mean square of 1.83. On their own k-mesh, these sums have 0.45 states per eV and atom at the Fermi level.", "The resistivity times λ is 24.8 × 10⁻¹⁶ Ω m² in the ab plane and 87.9 along c, with a harmonic mean of 32.5."]}, "run_times": {"this_property": ["r²SCAN single point with band energies, 8 runs (18 atoms, 450 k-points, spin-polarised): from 31 s (bands at 101 k-points) to 2.0 min (bands at 340 k-points) on 16 vCPUs, summing to 9.9 min.", "BoltzTraP2, band interpolation and Boltzmann transport, 4 runs (18 atoms, 14 bands): from 4 s (42 irreducible k-points) to 9 s (680 irreducible k-points) on 4 vCPUs (AMD EPYC), summing to 21 s.", "Together these used 2.7 vCPU-hours."]}}